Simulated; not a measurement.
{"formula": "AgCl3", "space_group": "R-3m", "property": "band gap", "method": {"name": "HSE06, without phonons or spin–orbit coupling, but for the values that name the coupling", "program": "dft", "known_error": "In our one test on a compound with trivalent Cu, Ag or Au, the mixed-valent AgO, HSE06's gap was a few tenths of an eV narrower than the measured one, though it often overstates other metals' gaps between d levels."}, "notes": ["Coordinates of k are in the reciprocal axes of the conventional cell.", "The remaining notes are on the crystal's structure and ground state.", "DFT overbinds the Cl₃⁻ ion. In our test of the free ion, Cl⁻ and Cl₂ bind by 1.07 eV in CCSD(T), but by 1.50 in r²SCAN and 1.29 in HSE06. So a crystal that holds it can seem more stable than it is, by about that difference for each ion. In our tests on three salts of Br₃⁻ and I₃⁻, which are measured from the solid halogens, r²SCAN and HSE06 differed by under 0.1 eV, against 0.6 to 0.7 for those of F₃⁻."], "structure": {"cell": {"a": 3.948, "c": 22.514}, "sites": [["Ag", "3a", 0, 0, 0], ["Cl", "3b", 0, 0, 0.5], ["Cl", "6c", 0, 0, 0.3975]], "relaxed_in": "r²SCAN+rVV10", "starting_structure": "a calculated one from the Open Quantum Materials Database"}, "values": {"band_gap_eV": 1.7, "gap_type": "direct", "valence_top_at": "zone-boundary point k = (0, 0, 1.5)", "conduction_bottom_at": "zone-boundary point k = (0, 0, 1.5)", "least_direct_gap_eV": 1.7, "band_gap_with_spin_orbit_eV": 1.69}, "ground_state": {"method": "r²SCAN+rVV10", "program": "dft", "energy_above_hull_meV_per_atom": 105, "band_gap_eV": 0.75, "magnetic_order": "none"}, "notes_on_the_results": {"notes": ["The gap with spin–orbit coupling is HSE06's, less the 0.01 eV that the coupling takes from the gap in r²SCAN on this structure.", "In hindsight, the test on AgO probably shows no error of HSE06's.", "The remaining notes are on the crystal's structure and ground state.", "Another structure of this formula, one built by analogy with a form of AuCl₃, in space group P2_1/c, lies 25 meV per atom below the crystal."]}, "run_times": {"this_property": ["HSE06 single point with band energies (4 atoms, 196 k-points, bands at 2 k-points): 14 s on 16 vCPUs (Intel Xeon).", "r²SCAN single point, 2 runs (4 atoms): 6 s (100 k-points) and 9 s (400 k-points) on 4 vCPUs (Intel Xeon).", "r²SCAN single point with band energies, 3 runs (4 atoms, 256 k-points): from 5 s (bands at 12 k-points) to 10 s (bands at 150 k-points) on 4 vCPUs (Intel Xeon), summing to 23 s.", "r²SCAN+SOC single point with band energies (4 atoms, 196 k-points, with a search for the band edges over many further k-points): 4 s on 16 vCPUs (Intel Xeon).", "Together these used 7.3 vCPU-minutes.", "Of these, the runs added for a study of the band edges with spin–orbit coupling (methods run: r²SCAN, r²SCAN+SOC) used 3.6 vCPU-minutes.", "A calculation may also rest on runs that weren't added for it."]}}